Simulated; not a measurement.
{"formula": "Y3Sn5Bi2", "space_group": "Cmmm", "property": "Mössbauer parameters", "of": {"nucleus": "119Sn"}, "method": {"name": "r²SCAN+rVV10", "program": "dft", "known_error": "In our tests its isomer shifts missed 27 measured ones by 0.12 mm/s on average, and its splittings were typically a quarter off, and too large for tin(II)."}, "notes": ["The parameters are for atoms at rest. Velocities are for the γ ray of 23.87 keV. The splitting has the sign of eQVzz, for the excited level's tabulated quadrupole moment Q of −132 mb (Stone, IAEA, INDC(NDS)-0833, 2021). A site's number counts its element's sites in the structure's order.", "The isomer shift is against CaSnO₃ or SnO₂, from the density at the nucleus by a straight line that is fitted to the measured shifts of 27 sites. How well it ranks similar crystals hasn't been tested.", "Spin–orbit coupling is left out, which can move the gradients at and beside Sn and Bi. In our tests it moved some heavy elements' by next to nothing, and Bi's in Bi₂Se₃ by over half."], "structure": {"cell": {"a": 4.51, "b": 26.734, "c": 4.456}, "sites": [["Y", "2a", 0, 0, 0], ["Y", "4j", 0, 0.3107, 0.5], ["Sn", "2c", 0.5, 0, 0.5], ["Sn", "4i", 0, 0.2129, 0], ["Sn", "4i", 0, 0.4036, 0], ["Bi", "4j", 0, 0.0961, 0.5]], "relaxed_in": "r²SCAN+rVV10", "starting_structure": "a calculated one, made by putting other elements into a structure from the Materials Project or the Crystallography Open Database and relaxing it with the learned potential PET-OMat"}, "values": {"sites": {"Sn1": {"isomer_shift_mm_per_s": 2.54, "quadrupole_splitting_mm_per_s": -2.46, "Vzz_1e21_V_per_m2": 29.7, "asymmetry": 0.03, "Vzz_axis": "along b"}, "Sn2": {"isomer_shift_mm_per_s": 2.14, "quadrupole_splitting_mm_per_s": 1.55, "Vzz_1e21_V_per_m2": -17.0, "asymmetry": 0.8, "Vzz_axis": "along c"}, "Sn3": {"isomer_shift_mm_per_s": 2.45, "quadrupole_splitting_mm_per_s": 1.03, "Vzz_1e21_V_per_m2": -12.3, "asymmetry": 0.28, "Vzz_axis": "along b"}}, "mean_isomer_shift_mm_per_s": 2.34}, "ground_state": {"method": "r²SCAN+rVV10", "program": "dft", "energy_above_hull_meV_per_atom": 93, "magnetic_order": "none"}, "notes_on_the_results": {"notes": ["By Löwdin's projections, Sn1's valence shell holds 1.55 s and 2.50 p electrons, of which the p orbital along the axis of Vzz holds 0.61 electrons, and the two across it 0.94 each on average; Sn2's valence shell holds 1.45 s and 2.85 p electrons, of which the p orbital along the axis of Vzz holds 1.12 electrons, and the two across it 0.86 each on average; Sn3's valence shell holds 1.56 s and 2.61 p electrons, of which the p orbital along the axis of Vzz holds 0.99 electrons, and the two across it 0.81 each on average. These counts move charge from anions to cations, so they compare only between sites with like neighbours, and to about 0.03 electron. In our tests such counts followed large changes of a gradient, but not always those of about 10%. In a few test crystals an s electron was worth about +3.6 mm/s of shift, and a p electron −0.4."]}, "run_times": {"this_property": ["r²SCAN+rVV10 single point with electric field gradients, 2 runs (10 atoms): 20 s (720 k-points) and 25 s (1,440 k-points) on 16 vCPUs.", "r²SCAN+rVV10 single point (10 atoms, 324 k-points): 11 s on 16 vCPUs (AMD EPYC).", "Together these used 15 vCPU-minutes."]}}